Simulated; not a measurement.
{"formula": "Rh2SiSb", "space_group": "Pmc2_1", "property": "optical response and colour of a metal", "method": {"name": "r²SCAN", "program": "dft", "known_error": "In our tests on 21 metals, its reflectance near 633 nm missed the measured one by 4 percentage points in the median, but by 19 to 28 in copper, TiN and AuAl₂, and in an earlier test by 38 in VN."}, "notes": ["The spectrum is that of independent particles, without local fields or spin–orbit coupling. The free electrons' damping isn't calculated, but taken as 0.1 eV. The transitions between bands are smeared by 0.1 eV, and their lifetimes, which would smooth peaks and dips, are left out.", "A reflectance is a flat surface's at normal incidence, and the colour is that of its mirror reflection in daylight. They and ε are means over polarisations. The film is free-standing and has that mean ε, and the sunlight is AM1.5G. The sphere is far smaller than the wavelength, and a value for a range is a mean over photon energy.", "The lowest plasmon is taken as the first energy at which ε₁ rises through zero with an ε₂ under 2, or under 5 if that zero is sharp. The strongest peak of energy loss can lie far higher. Over 8 eV ε₁ often grazes zero, so the plasmon can be many eV wide, and another zero could have counted. Its energy hasn't been tested against measurement."], "values": {"unscreened_plasma_energy_of_free_electrons_eV": 3.68, "least_unscreened_plasma_energy_over_polarisations_eV": 2.67, "polarisation_of_plasmon_and_onset": "along a", "lowest_plasmon_eV": 19.65, "interband_onset_eV": null, "reflectance_percent": {"450 nm": 49, "550 nm": 51, "633 nm": 48, "650 nm": 48}, "permittivity_at_633_nm": {"ε1": 15, "ε2": 18}, "interband_ε2": {"0.5 eV": 5.4, "0.75 eV": 7.0, "1 eV": 11, "1.25 eV": 13, "1.5 eV": 15, "2 eV": 19, "3 eV": 16, "5 eV": 12}, "colour_CIELAB": {"L*": 76, "a*": -3, "b*": 1, "C*": 4}, "sunlight_absorbed_by_an_opaque_piece_percent": 52, "daylight_through_a_10_nm_film_percent": 20, "width_of_hyperbolic_range_eV": 0.18, "absorption_of_a_small_sphere_in_water_um2_per_um3": {"400 to 700 nm": 10, "700 to 1350 nm": 3.7}, "mean_interband_ε2_from_800_to_2500_nm": 11}, "structure": {"cell": {"a": 3.632, "b": 6.45, "c": 5.641}, "sites": [["Rh", "2a", 0, 0.0859, 0], ["Rh", "2b", 0.5, 0.4691, 0.0283], ["Si", "2a", 0, 0.3574, 0.7327], ["Sb", "2b", 0.5, 0.1627, 0.3362]], "relaxed_in": "r²SCAN", "starting_structure": "a calculated one from the Open Quantum Materials Database"}, "ground_state": {"method": "r²SCAN", "program": "dft", "energy_above_hull_meV_per_atom": 96, "magnetic_order": "none"}, "notes_on_the_results": {"notes": ["The free electrons' plasma energy is 3.68 eV (5.1 along a, 2.7 along b and 2.7 along c). The plasmon is given for light polarised along a, where the crystal conducts best. That polarisation's ε₁ first rises through zero at 0.93 eV, but with an ε₂ of 10 that is too damped to count as a plasmon. The lowest zero that is sharp, or has little loss, is the plasmon at 19.65 eV.", "Up to 8 eV, the mean ε₂ of the transitions between bands has a local peak of 23 at 2.3 eV. For light polarised along a, the ε₂ of the transitions between bands is already over 1 at 0.3 eV, the lowest energy that is looked at, so no onset is given. A clear window, in which it stays under 1 just above the plasmon, is looked for only where the plasmon lies under 5 eV.", "At 633 nm, depending on the polarisation, it reflects 46% along a, 52% along b and 45% along c, a contrast of 7 points.", "The absorption of a small sphere of it in water has no strong, clear peak between 0.5 and 5 eV, but rises to 40 μm² per μm³ by 5 eV. The sphere's plasmon needs ε₁ near −3.5 and a small ε₂.", "From 0.64 eV to 0.82 eV the crystal is hyperbolic: ε₁ is negative for one polarisation and positive for another, and in both larger in size than ε₂. The loss matters least at 0.72 eV, where ε is −23 + 11i along a, 18 + 15i along b and 8.3 + 4.2i along c. Its lower end is set by the positive ε₁, and just beyond it ε is 3.8 + 4.3i along c. Its upper end is set by the negative ε₁, and just beyond it ε is −9.1 + 9.7i along a."]}, "run_times": {"this_property": ["r²SCAN single point with independent-particle optics (8 atoms, 450 k-points, 225-point k-mesh for the optics, 114 bands, k·p interpolation between the k-points): 51 s on 4 vCPUs (AMD EPYC)."]}}